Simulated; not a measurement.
{"formula": "C8H6F8N4O8", "space_group": "P2_1/c", "property": "band gap", "method": {"name": "HSE06, without phonons or spin–orbit coupling, but for the values that name the coupling", "program": "dft", "known_error": "In our tests on crystals of molecules or rare-gas atoms, HSE06's gap was 2 to 4.6 eV narrower than our G₀W₀'s and 3.8 narrower than one measured band gap, though 0.3 above one edge of absorption."}, "notes": ["HSE06's band edges were sought on its k-mesh, at points where the ground state's bands lie at or near their edges, and where its own levels pointed to a narrower gap. So a place that symmetry doesn't fix is usually taken from those bands, and is only rough.", "Coordinates of k are in the reciprocal axes of the conventional cell."], "values": {"band_gap_eV": 5.74, "gap_type": "indirect", "valence_top_at": "Γ", "conduction_bottom_at": "near k = (0.23, 0, 0.28)", "least_direct_gap_eV": 5.78, "least_direct_gap_at": "near k = (0.07, 0.08, 0.44)", "band_gap_with_spin_orbit_eV": 5.74}, "structure": {"cell": {"a": 4.889, "b": 19.504, "c": 7.223, "beta": 101.76}, "sites": [["C", "4e", -0.0009, 0.1062, 0.1576], ["C", "4e", 0.0646, 0.0222, 0.4306], ["C", "4e", 0.1202, 0.6523, 0.646], ["C", "4e", 0.1451, 0.5557, 0.2349], ["H", "4e", 0.0846, 0.149, 0.2487], ["H", "4e", 0.1653, 0.0808, 0.1034], ["H", "4e", 0.4507, 0.1705, 0.7497], ["O", "4e", 0.1204, 0.1526, 0.8401], ["O", "4e", 0.1104, 0.7166, 0.9809], ["O", "4e", 0.2147, 0.63, 0.4942], ["O", "4e", 0.4352, 0.2187, 0.4557], ["N", "4e", 0.3386, 0.7047, 0.9455], ["N", "4e", 0.3528, 0.6713, 0.7795], ["F", "4e", 0.2169, 0.0724, 0.5304], ["F", "4e", 0.2353, 0.5178, 0.8507], ["F", "4e", 0.2685, 0.5052, 0.3515], ["F", "4e", 0.3503, 0.5878, 0.1663]], "relaxed_in": "r²SCAN+rVV10", "starting_structure": "a measured one from the Crystallography Open Database"}, "ground_state": {"method": "r²SCAN+rVV10", "program": "dft", "energy_above_hull_meV_per_atom": 409, "band_gap_eV": 4.22, "magnetic_order": "none"}, "notes_on_the_results": {"notes": ["Spin–orbit coupling doesn't change the gap in r²SCAN on this structure, and so is taken not to change HSE06's.", "The remaining notes are on the crystal's structure and ground state.", "Its volume ends 8% smaller than in the measured structure from which it began. The calculation leaves out thermal and zero-point expansion."]}, "run_times": {"this_property": ["HSE06 single point with band energies (68 atoms, 10 k-points, bands at 9 k-points): 72 s on 32 vCPUs (Intel Xeon).", "r²SCAN single point, 2 runs (68 atoms): 10 s (18 k-points) and 29 s (72 k-points) on 16 vCPUs (Intel Xeon).", "r²SCAN single point with band energies, 3 runs (68 atoms, 18 k-points): from 27 s (bands at 17 k-points) to 41 s (bands at 51 k-points) on 16 vCPUs (Intel Xeon), summing to 1.8 min.", "r²SCAN+SOC single point with band energies (68 atoms, 18 k-points, with a search for the band edges over many further k-points): 62 s on 16 vCPUs (Intel Xeon).", "Together these used 93 vCPU-minutes.", "Of these, the runs added for a study of the band edges with spin–orbit coupling (methods run: r²SCAN, r²SCAN+SOC) used 55 vCPU-minutes.", "A calculation may also rest on runs that weren't added for it."]}}